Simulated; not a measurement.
{"formula": "Mg2Ti3O8", "space_group": "P6_3mc", "property": "pair of antisites", "of": {"defect": "Mg and Ti on each other's sites", "charge": 0}, "method": {"name": "r²SCAN supercell, relaxed in a fixed cell", "program": "dft", "known_error": "It wasn't checked against measurement; in our tests larger cells changed it by up to 0.52 eV, and may change it by more where the two atoms aren't neighbours or leave their sites."}, "notes": ["Two nearby atoms of unlike elements, from among Mg and Ti, were exchanged in a supercell of 78 atoms that repeats every 10.2 Å, and all atoms were relaxed in the fixed cell.", "Only the neutral defect was calculated, though in a crystal with a gap a charged one may cost less.", "An element's sites are numbered in the order in which the structure lists them.", "The remaining notes are on the crystal's structure and ground state.", "In a wide-gap oxide of Ti, V, Nb, Ta, Mo or W, the gap in r²SCAN is typically 0 to 15% below the measured edge of absorption, by our tests."], "caution": "The crystal's structure or ground state is in some doubt; see the notes after the results.", "structure": {"cell": {"a": 5.915, "c": 9.341}, "sites": [["Mg", "2b", "1/3", "2/3", 0], ["Mg", "2b", "1/3", "2/3", 0.3931], ["Ti", "6c", 0.1628, 0.8372, 0.6726], ["O", "2a", 0, 0, 0.0649], ["O", "2b", "1/3", "2/3", 0.7856], ["O", "6c", 0.1634, 0.8366, 0.2713], ["O", "6c", 0.4811, 0.5189, 0.5503]], "relaxed_in": "r²SCAN", "starting_structure": "a calculated one from the Materials Project"}, "values": {"energy_to_exchange_two_nearby_atoms_eV": 0.06}, "ground_state": {"method": "r²SCAN", "program": "dft", "energy_above_hull_meV_per_atom": 48, "magnetic_order": "none"}, "notes_on_the_results": {"notes": ["The cheapest pair is Mg2–Ti (3.60 Å), whose exchange takes 0.06 eV.", "The mean distance to the atoms that were nearest to each site goes from 2.09 to 2.00 Å with Ti on Mg2's site (6 O, which end at 1.82 to 2.16 Å) and from 1.97 to 2.07 Å with Mg on Ti's site (6 O).", "The crystal's gap in r²SCAN is 3.17 eV, and the swap leaves no level deep in it, and no free electrons or holes.", "The swap is set against the supercell relaxed without it, which lies 0.08 eV under the undistorted crystal. A learned potential (PET-OMat) gave DFT its first guesses, and found no other low minimum by pushing the atoms around this pair, leaving aside any in which it goes back. Also relaxed: Mg2–Ti (3.14 Å), 0.28 eV higher; Mg1–Ti (3.37 Å), 0.39 eV higher; Mg1–Ti (3.52 Å), 1.00 eV higher.", "The remaining notes are on the crystal's structure and ground state.", "Learned potentials relaxed some other structures of this formula and put them higher, and DFT didn't calculate them, so one may still be lower."]}, "run_times": {"this_property": ["The learned potential PET-OMat, relaxations of a supercell with an antisite pair (78 atoms, 4 defect positions): 83 s on 16 vCPUs (AMD EPYC).", "r²SCAN relaxation in a fixed cell, 5 runs (78 atoms, 2×2×2 k-mesh): from 23 s (5 steps) to 40 s (8 steps) on 16 vCPUs (AMD EPYC), summing to 2.7 min.", "r²SCAN single point, 10 runs (78 atoms): from 28 s (2×2×2 k-mesh, spin-polarised) to 48 s (25 k-points) on 16 vCPUs (AMD EPYC), summing to 5.6 min.", "r²SCAN single point, 2 runs (26 atoms): 6 s (24 k-points) and 13 s (75 k-points) on 4 vCPUs (Intel Xeon 6975P-C).", "Together these used 2.6 vCPU-hours.", "Its runs, timed or not, include those on the perfect crystal."]}}